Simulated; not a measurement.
{"formula": "Fr2LuAgBr6", "space_group": "Fm-3m", "property": "band gap", "method": {"name": "HSE06, without phonons or spin–orbit coupling, but for the values that name the coupling", "program": "dft"}, "notes": ["The change that spin–orbit coupling makes to the gap is from HSE06 made self-consistent with it.", "The remaining notes are on the crystal's structure and ground state.", "Nearly all the compounds of Fr from which the hull is built are copies of like elements' compounds, so a missing competing phase is likelier than usual."], "values": {"band_gap_eV": 4.33, "gap_type": "indirect", "valence_top_at": "L", "conduction_bottom_at": "Γ", "least_direct_gap_eV": 4.77, "least_direct_gap_at": "Γ", "band_gap_with_spin_orbit_eV": 4.19, "least_direct_gap_with_spin_orbit_eV": 4.64}, "structure": {"cell": {"a": 11.106}, "sites": [["Fr", "8c", 0.25, 0.25, 0.25], ["Ag", "4a", 0, 0, 0], ["Lu", "4b", 0.5, 0.5, 0.5], ["Br", "24e", 0.2546, 0, 0]], "relaxed_in": "r²SCAN+rVV10", "starting_structure": "a guess, made by putting other elements into another crystal's structure, with its cell estimated from like compounds, by learned potentials and a fit to DFT's volumes"}, "ground_state": {"method": "r²SCAN+rVV10", "program": "dft", "energy_above_hull_meV_per_atom": 0, "band_gap_eV": 3.57, "band_gap_with_spin_orbit_eV": 3.47, "magnetic_order": "none"}, "notes_on_the_results": {"on_the_method": {"known_error": "In our tests on ten ionic halides to which it gave 4 to 6 eV, HSE06 was 1.1 to 2.6 eV narrower than the measured band gap."}}, "run_times": {"this_property": ["HSE06 single point with band energies, 2 runs (10 atoms, 16 k-points): 11 s (bands at 1 k-point) and 16 s (bands at 3 k-points) on 16 vCPUs (AMD EPYC).", "HSE06+SOC single point with band energies (10 atoms, 16 k-points, bands at 1 k-point): 3.5 min on 32 vCPUs (AMD EPYC).", "Together these used 2.0 vCPU-hours."]}}